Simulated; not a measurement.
{"formula": "CaO", "space_group": "Fm-3m", "property": "the elastic constants, and the bulk, shear and Young's moduli, in HSE06+D3", "method": {"name": "small strains in HSE06, starting from the crystal as relaxed in HSE06+D3", "program": "dft", "run_in": "HSE06+D3", "as_run": ["The DFT code strained the relaxed crystal in HSE06+D3. Its stresses are corrected for a coarse k-mesh by runs of r²SCAN+rVV10."], "in_general": "The crystal is relaxed in HSE06, with D3 dispersion if its ground state is in HSE06+D3 or has layers, chains or molecules, and strained slightly along each independent direction, in its magnetic order. Each cell's atoms are relaxed on a coarse k-mesh, and r²SCAN's change of stress on a fine one corrects for that, except in magnetic, correlated or nearly gapless insulators. The moduli are Hill's means at 0 K. The DFT code relaxes the crystal and each strained cell's atoms, and gives the stresses. Our own scripts combine them and fit the constants."}, "notes": ["The DFT code strained the relaxed crystal in HSE06+D3. Its stresses are corrected for a coarse k-mesh by runs of r²SCAN+rVV10."], "structure": {"cell": {"a": 4.738}, "sites": [["Ca", "4a", 0, 0, 0], ["O", "4b", 0.5, 0.5, 0.5]], "relaxed_in": "HSE06+D3", "starting_structure": "a measured one from the Crystallography Open Database"}, "values": {"bulk_modulus_in_HSE06+D3_in_GPa": 125, "shear_modulus_in_HSE06+D3_in_GPa": 88, "Young's_modulus_in_HSE06+D3_in_GPa": 213}, "notes_on_the_results": {"notes": ["Elastic constants in GPa (atoms relaxed under strains of about 1%): C₁₁ = 256, C₁₂ = 59.2, C₄₄ = 81.3.", "A polycrystal, by Hill's mean: bulk modulus 125 GPa, shear modulus 87.7 GPa, Young's modulus 213 GPa, Poisson's ratio 0.22.", "Held at the hybrid's lattice and not its own, and with its atoms relaxed, r²SCAN+rVV10 gives a bulk modulus of 135 GPa and a shear modulus of 89.1 GPa."]}, "run_times": {"this_calculation": ["r²SCAN+rVV10 relaxation in a fixed cell for the elastic constants, 3 runs (2 atoms, 9×9×9 k-mesh, 1 step): 2 to 3 s each on 4 vCPUs (Intel Xeon), summing to 8 s.", "HSE06+D3 relaxation in a fixed cell for the elastic constants, 2 runs (2 atoms, 5×5×5 k-mesh, 1 step): 2 s each on 16 vCPUs (Intel Xeon).", "r²SCAN+rVV10 single point for the elastic constants, 4 runs (2 atoms): from 1 s (5×5×5 k-mesh) to 6 s (9×9×9 k-mesh) on 4 vCPUs (Intel Xeon), summing to 10 s.", "Together these used 2.3 vCPU-minutes."]}}